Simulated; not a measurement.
{"formula": "MgMoN2", "space_group": "P6_3/mmc", "property": "point defect", "of": {"defect": "Mo on N's site"}, "method": {"name": "DD-RSH-CAM supercell at one k-point, with the atoms held where r²SCAN left them after a search in PBEsol, and corrected for its size", "program": "VASP 6.6.1, with our DFT code for the band gap and the permittivities, and pydefect 0.10.1 for the correction", "known_error": "This sort of defect wasn't checked systematically, but donors' levels deeper than 0.1 eV were 0.4 eV from measured ones on average, and anion vacancies' 0.2 eV."}, "notes": ["Charges from +2 to −3 were calculated, in a supercell of 96 atoms whose images lie 10.1 Å apart. There, at one mean-value k-point, away from Γ, VASP relaxed 21 defect structures with PBEsol, and then, with r²SCAN, the best at each charge that the defect held. A relaxation stops, often at its first step in the second functional, once it is predicted to gain under 4 meV more in the first or 8 meV in the second, and that gain is counted. One that runs out of steps may have up to 50 meV left. The size correction (after Kumagai and Oba) uses a static permittivity of 11.0 to 17.3 by axis.", "Each charge's spin was chosen in PBEsol, at a k-point that splits degenerate levels, so a higher one may be the true one. Only the nearest neighbours are listed, so longer bonds may be left out."], "caution": "Some of these results are doubtful; see the notes after them.", "structure": {"cell": {"a": 2.909, "c": 10.527}, "sites": [["Mg", "2a", 0, 0, 0], ["Mo", "2c", "1/3", "2/3", 0.25], ["N", "4f", "1/3", "2/3", 0.6275]], "relaxed_in": "r²SCAN", "starting_structure": "a measured one from the Crystallography Open Database"}, "values": {"host_band_gap_eV": 1.26, "stable_charges": null, "transition_levels": [{"charges": "+1/0", "above_valence_band_eV": null, "below_conduction_band_eV": null}, {"charges": "0/-1", "above_valence_band_eV": null, "below_conduction_band_eV": null}, {"charges": "-1/-2", "above_valence_band_eV": null, "below_conduction_band_eV": null}]}, "ground_state": {"method": "r²SCAN", "program": "our DFT code", "energy_above_hull_meV_per_atom": 0, "magnetic_order": "none"}, "notes_on_the_results": {"notes": ["VASP then ran DD-RSH-CAM on seven of the defect's structures and on the perfect cell, with the atoms held. Those are the states that were stable in r²SCAN or might become so, and the hybrid hasn't tested any other charge. The valence-band top is the perfect cell's highest level, moved by r²SCAN's step from its k-point to the true top, and the gap of 1.3 eV is DD-RSH-CAM's by our DFT code. DD-RSH-CAM's share of exact exchange falls from 100% at short range to 9% at long range, which is the inverse of the crystal's electronic permittivity, and is half way between at 0.3 Å. Where a band edge is made of d levels whose shell isn't full, DD-RSH-CAM's gap can be far too wide: by 1 to 3 eV in the monoxides from MnO to NiO (Liu et al., 2020, J. Phys.: Condens. Matter 32, 015502). In our tests it is 0.7 eV too wide in TiO₂, whose shell is empty, and in LiCoO₂, whose cobalt has no moment, it is 6.5 eV where HSE06 gives 4.2.", "The study in r²SCAN has these doubts. A separate search, for the crystal's doping limits, found this defect lower, with a formation energy at the valence-band top of 10.06 eV at a charge of +1. So which charges are stable isn't settled, nor is any level or energy that this undercuts. The hybrid ran only on its structures, so a level beside a charge of +1, 0 and −1 isn't settled here either.", "As the Fermi level rises through the gap, the defect's charge seems to go from +1 to 0, then −1, then −2. (+1/0) isn't settled, and came out 0.33 eV above the valence-band top and 0.94 eV below the conduction-band bottom. (0/−1) isn't settled, and came out 0.57 eV above the valence-band top and 0.69 eV below the conduction-band bottom. (−1/−2) isn't settled, and came out 1.08 eV above the valence-band top and 0.18 eV below the conduction-band bottom.", "Counting from the valence-band top, the study from r²SCAN's energies, in HSE06's gap of 1.2 eV, has (+1/0) at 0.42 eV; (0/−1) at 0.61 eV; (−1/−2) at 1.16 eV. That puts (+1/0) 0.83 eV, (0/−1) 0.63 eV and (−1/−2) 0.08 eV below HSE06's conduction-band bottom. Not all of that study's levels are settled.", "At a charge of +1, with two unpaired electrons and 60% of the atoms' spin on one Mo, it has 3 Mg at 2.20 to 2.57 Å, 3 Mo at 2.31 to 2.72 Å and 2 N at 2.31 Å, where N had 3 Mo at 2.12 Å, 3 Mg at 2.15 Å and 1 N at 2.58 Å, and lies 0.6 Å off the site. At a charge of 0, with one unpaired electron and 49% of the atoms' spin on one Mo, it has 3 Mg at 2.23 to 2.64 Å, 3 Mo at 2.23 to 2.72 Å and 3 N at 2.26 to 2.76 Å, where N had 3 Mo at 2.12 Å, 3 Mg at 2.15 Å and 1 N at 2.58 Å, and lies 0.7 Å off the site. At a charge of −1, it has 2 Mo at 2.20 Å, 3 Mg at 2.23 to 2.63 Å and 3 N at 2.28 to 2.76 Å, where N had 3 Mo at 2.12 Å, 3 Mg at 2.15 Å and 1 N at 2.58 Å, and lies 0.7 Å off the site. At a charge of −2, with one unpaired electron and 54% of the atoms' spin on two Mo, it has 3 Mo at 2.20 to 2.67 Å, 3 Mg at 2.26 to 2.64 Å and 3 N at 2.28 to 2.67 Å, where N had 3 Mo at 2.12 Å, 3 Mg at 2.15 Å and 1 N at 2.58 Å, and lies 0.8 Å off the site.", "Where Mo has a partly filled d or f shell, its levels are less sure, since its structures and spins are r²SCAN's, and a hybrid too can misplace such a shell. That near the conduction-band bottom, and at so high a charge, (−1/−2) may not lie in the gap at all, given the error of the correction for the cell's size.", "The remaining notes are on the crystal's structure and ground state.", "At its size, the gap in r²SCAN is typically 20 to 40% too narrow, by our tests, and can be under half the real one."]}, "run_times": {"this_property": ["Our DFT code, r²SCAN DFPT permittivity and Born charges with their ground state (8 atoms, 243 k-points, 243-point k-mesh for the density and further k-points of its own for the field's response): 22 s on 4 vCPUs (Intel Xeon).", "Our DFT code, RPA@r²SCAN dielectric matrix at one q-point with its ground state (8 atoms, 9 k-points, 693 empty bands, 150 eV screening cutoff): 9 s on 4 vCPUs (Intel Xeon).", "Our DFT code, DD-RSH-CAM single point, 2 runs (8 atoms, 243 k-points): 15 to 17 s each on 16 vCPUs (AMD EPYC).", "Our DFT code, DD-RSH-CAM's screened stand-in single point with band energies (8 atoms, 243 k-points, bands at 1 k-point): 25 s on 16 vCPUs (AMD EPYC).", "Our DFT code, r²SCAN single point (8 atoms, 192 k-points): 4 s on 4 vCPUs (AMD EPYC).", "Our DFT code, HSE06 single point with band energies (8 atoms, 243 k-points, bands at 1 k-point): 13 s on 16 vCPUs (AMD EPYC).", "Our DFT code, HSE06 single point (8 atoms, 243 k-points): 11 s on 16 vCPUs (AMD EPYC).", "Our DFT code, r²SCAN single point with band energies (8 atoms, 300 k-points, bands at 4 k-points): 5 s on 4 vCPUs (AMD EPYC).", "Our DFT code, r²SCAN DFPT Γ-point phonons, permittivity and Born charges with their ground state (8 atoms, 243 k-points, 243-point k-mesh for the density and further k-points of its own for the field's response): 12 s on 16 vCPUs (AMD EPYC).", "pydefect, finite-size charge corrections, 34 runs: 2 to 4 s each on 4 vCPUs, summing to 82 s.", "Its runs, timed or not, include those on the perfect crystal, and the semilocal search for the defect's structures."]}}